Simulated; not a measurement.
{"formula": "La2Ni3IrGe4", "space_group": "P4mm", "property": "electric field gradients and quadrupole couplings", "method": {"name": "r²SCAN", "program": "our DFT code", "known_error": "These runs use's own PAW data, which differ from the ground state's."}, "notes": ["The gradients are for atoms at rest. Vzz is the tensor's principal value of largest size. A coupling is the size of eQVzz/h, for the isotope's tabulated quadrupole moment Q (Stone, IAEA, INDC(NDS)-0833, 2021). A site's number counts its element's sites in the structure's order.", "Spin–orbit coupling is left out, which can move the gradients at and beside Ir. In our tests it moved some heavy elements' by next to nothing, and Bi's in Bi₂Se₃ by over half."], "structure": {"cell": {"a": 4.259, "c": 9.709}, "sites": [["La", "1a", 0, 0, 0], ["La", "1b", 0.5, 0.5, 0.4952], ["Ni", "1a", 0, 0, 0.6191], ["Ni", "2c", 0.5, 0, 0.2495], ["Ir", "1b", 0.5, 0.5, 0.8738], ["Ge", "1a", 0, 0, 0.3684], ["Ge", "1b", 0.5, 0.5, 0.1312], ["Ge", "2c", 0.5, 0, 0.7374]], "relaxed_in": "r²SCAN", "starting_structure": "a calculated one, made by putting other elements into a structure from the Materials Project or the Crystallography Open Database and relaxing it with the learned potential PET-OMat"}, "values": {"sites": {"La1": {"Vzz_1e21_V_per_m2": 7.9, "asymmetry": 0.0, "isotope": "139La", "quadrupole_coupling_size_MHz": 39.3, "highest_NQR_line_MHz": 8.43}, "La2": {"Vzz_1e21_V_per_m2": 3.66, "asymmetry": 0.0, "isotope": "139La", "quadrupole_coupling_size_MHz": 18.2, "highest_NQR_line_MHz": 3.9}, "Ni1": {"Vzz_1e21_V_per_m2": -1.33, "asymmetry": 0.0, "isotope": "61Ni", "quadrupole_coupling_size_MHz": 5.21, "highest_NQR_line_MHz": 2.6}, "Ni2": {"Vzz_1e21_V_per_m2": 1.01, "asymmetry": 0.48, "isotope": "61Ni", "quadrupole_coupling_size_MHz": 3.94, "highest_NQR_line_MHz": 2.04}, "Ir": {"Vzz_1e21_V_per_m2": -5.2, "asymmetry": 0.0, "Vzz_axis": "along c (towards a neighbouring Ge)", "isotope": "191Ir", "quadrupole_coupling_size_MHz": 103, "highest_NQR_line_MHz": 51.3}, "Ge1": {"Vzz_1e21_V_per_m2": 0.93, "asymmetry": 0.0, "isotope": "73Ge", "quadrupole_coupling_size_MHz": 4.4, "highest_NQR_line_MHz": 0.734}, "Ge2": {"Vzz_1e21_V_per_m2": -0.76, "asymmetry": 0.0, "isotope": "73Ge", "quadrupole_coupling_size_MHz": 3.6, "highest_NQR_line_MHz": 0.599}, "Ge3": {"Vzz_1e21_V_per_m2": -8.16, "asymmetry": 0.29, "isotope": "73Ge", "quadrupole_coupling_size_MHz": 38.7, "highest_NQR_line_MHz": 6.4}}}, "ground_state": {"method": "r²SCAN", "program": "our DFT code", "energy_above_hull_meV_per_atom": 37, "magnetic_order": "none"}, "notes_on_the_results": {"notes": ["By Löwdin's projections in our DFT code, Ir's d orbitals hold 8.10 electrons, and dxy + dx²−y² − (dxz + dyz)/2 − dz² is −0.03, with z along the axis of Vzz. These counts move charge from anions to cations, so they compare only between sites with like neighbours, and to about 0.03 electron. A positive imbalance makes Vzz more positive, but uneven p orbitals, which aren't counted, often outweigh it.", "The gradient at Ir is less sure than the known error says.", "The gradient at Ni1 and Ni2 is less sure than the known error says. In our repeats of gradients over 0.3 × 10²¹ V/m² that passed our other checks, our DFT code's and VASP's sizes differed by over a quarter at 17 of 48 sites of Ni, against 4% of the sites of most other elements.", "At La1, La2, Ni1, Ni2, Ge1, Ge2 and Ge3, a coarser mesh of k-points may change the gradient by up to a quarter, or by 0.04 × 10²¹ V/m² where it is small."]}, "run_times": {"this_property": ["Our DFT code, r²SCAN single point with electric field gradients (10 atoms, 2,250 k-points): 1.9 min on 4 vCPUs (Intel Xeon).", "Our DFT code, r²SCAN single point with electric field gradients on a coarser k-mesh as a check (10 atoms, 1,152 k-points): 90 s on 4 vCPUs (Intel Xeon).", "Our DFT code, r²SCAN single point (10 atoms, 486 k-points): 63 s on 4 vCPUs (AMD EPYC).", "Together these used 18 vCPU-minutes."]}}